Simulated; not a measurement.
{"material": "amorphous SiO₂/largely crystalline HfO₂ with an oxide layer of 50% Ho and 50% W", "family": "dipole layers between amorphous silica and largely crystalline hafnia", "design": {"dopant": "W", "codopant": "Ho", "share": 50}, "added_cations_1e14_per_cm2": {"Ho": 3.63, "W": 3.63}, "method": "Learned potentials made this structure. NEP89 quenched the two films, and PET-MAD relaxed them, and then, with every mass set to 25 u, melted the middle of the stack at 5000 K, held it at 3200 K for 4.5 ps, cooled it to 1400 K in 9 ps and then to 100 K, and relaxed it. r²SCAN in our DFT code at 500 eV (PAW, Γ point, dipole correction) then relaxed it for up to 12 steps, towards 0.12 eV/Å. Atoms tagged 0 stayed where the potentials put them, and those tagged 2 moved as one body. The undoped stacks' and crystalline oxides' values were calculated beforehand in our DFT code, with the same PAW files. A threshold shift is the vacuum step of a blank, which is the same stack with a layer of HfO₂, less this stack's. The learned potential is poor for open 4f shells, so it melted Y in place of Ho, and only the DFT relaxation tells the two apart. There Ho is trivalent, with its 4f electrons held in the core, so their levels are left out of the gap.", "check_against_measurements": "This method missed its check: for six elements, differences between mean shifts were 0.32 V off, where 0.25 was allowed and predicting no change gives 0.44. That supports a large change's direction, and not its size. The other quantities are unchecked. No measured shift was compared for Ho. No measured shift was compared for W.", "limits": "There is no silicon channel, gate metal or fixed charge, and the layer was put at the interface by hand. The potentials have no explicit long-range electrostatics. PET-MAD's energies favour large dipoles more than r²SCAN's do, so it probably exaggerates differences between layers. The slab's free faces can set its gap. The melt's height is fixed by an assumed volume for each oxide, which the added thickness mostly repeats.", "note": "This is one small glass. Its step scatters from glass to glass by 0.6 to 1.2 V, depending on the layer, so only the mean of many is a prediction. A state's shares are as our DFT code divides it among the atoms, and another division would give other shares.", "caution": "Some of these results are doubtful; see the notes after them.", "zero_of_the_shifts": "The blank only adds HfO₂ to HfO₂, which should shift nothing, yet its vacuum step lies 0.26 ± 0.05 V from that of the stack with no layer, for an unknown cause. So the zero of these shifts is unsure by about that much, and those from the blank were mostly more negative than the measured ones. This layer's mean shift is negative from the blank and positive from the stack with no layer, so the calculation doesn't show which way it moves a threshold.", "threshold_shift_of_all_cells_V": {"mean": -0.226, "standard_error": 0.082, "cells": 126, "mean_from_the_stack_with_no_layer": 0.037}, "r2SCAN": {"vacuum_step_hafnia_less_silica_eV": -2.508, "slab_gap_eV": 3.069, "highest_filled_state_shares": {"O": 0.95, "Si": 0.04, "Hf": 0.0, "Ho": 0.01, "W": 0.0}, "lowest_empty_state_shares": {"O": 0.38, "Si": 0.0, "Hf": 0.06, "Ho": 0.0, "W": 0.55}, "threshold_shift_V": 0.731, "largest_force_left_eV_per_angstrom": 0.096, "dopants": {"Ho": {"effective_coordination_number": 5.57, "oxygen_bond_angstrom": 2.274, "share_of_its_oxygens_on_Si": 0.22, "share_of_its_oxygens_on_Hf": 0.74}, "W": {"effective_coordination_number": 4.5, "oxygen_bond_angstrom": 1.823, "share_of_its_oxygens_on_Si": 0.32, "share_of_its_oxygens_on_Hf": 0.53}}, "Si_O_Si_bridges": 41, "oxygens_on_one_Si": 14, "O_O_bonds": 0}, "structure_from_the_learned_potentials": {"cell_angstrom": [10.5, 10.5, 30.0], "elements": "O O Si O Si Si Si O O O O Si O O O O O O O Si O Si O Si O Si Si O O Si O Si O O O O O Si O O Si O Si Si O O Si O O O O Si Si O O O Si O Si O O O O O O O O Si O Si Si O O O O O Hf O O Hf Hf Hf O O Hf O O O O O Hf O O Hf Hf Hf Hf O O O O O Hf O Hf O O O Hf O O O O O O O Hf Hf Hf Hf Hf O Hf Hf O O O O O O Hf O O Hf O O O Hf O O Hf O O O O Ho O W O O W O O O O O O O O O Ho Ho O O O O W W O Ho", "tags": "10101110010010010110101010010010010000111011101000000100111001110110001011212111111121122221121212111121122121122222111111212111111121111221111111111111111111111111111111", "positions_angstrom": [[3.578, 1.327, 9.857], [4.858, 1.587, 7.486], [4.911, 6.792, 9.368], [4.294, 5.002, 6.564], [0.183, 3.723, 11.605], [6.072, 3.648, 11.959], [6.274, 9.121, 11.13], [9.667, 4.363, 5.969], [8.791, 8.791, 8.112], [1.174, 2.538, 11.903], [9.619, 6.216, 7.632], [8.195, 3.984, 6.59], [3.966, 5.838, 10.256], [8.882, 0.385, 5.017], [7.023, 5.058, 6.233], [0.522, 5.114, 10.774], [2.601, 3.229, 5.753], [5.739, 0.101, 10.622], [9.409, 3.176, 10.712], [2.325, 1.642, 5.854], [4.356, 8.515, 15.104], [7.65, 1.052, 5.863], [5.234, 0.325, 19.236], [9.894, 7.629, 8.368], [5.65, 7.056, 17.692], [5.708, 5.776, 6.821], [1.197, 8.036, 6.093], [10.101, 8.066, 13.979], [0.794, 8.129, 7.69], [0.125, 5.529, 6.538], [5.689, 7.929, 10.206], [8.999, 10.402, 8.118], [2.305, 1.253, 7.457], [3.675, 0.369, 12.361], [0.942, 1.291, 5.111], [7.701, 0.554, 7.415], [5.988, 5.991, 8.409], [3.509, 1.893, 8.363], [4.895, 2.486, 11.829], [7.877, 9.098, 11.001], [3.945, 5.648, 11.886], [0.524, 9.231, 5.24], [4.517, 1.022, 11.143], [6.204, 2.659, 14.767], [3.668, 7.116, 12.487], [8.339, 3.732, 8.186], [0.36, 9.326, 13.272], [3.242, 3.494, 8.373], [4.696, 9.592, 6.929], [5.389, 7.23, 6.16], [7.774, 2.646, 5.81], [4.857, 0.524, 6.228], [4.173, 8.086, 6.837], [8.46, 5.521, 10.054], [3.883, 7.493, 8.331], [3.593, 0.827, 5.244], [8.268, 3.932, 9.817], [6.748, 1.129, 14.496], [9.776, 6.164, 10.733], [1.544, 5.079, 7.198], [6.196, 0.616, 5.33], [10.375, 9.58, 11.733], [5.492, 5.133, 12.124], [10.191, 7.476, 9.924], [0.556, 6.672, 5.472], [9.198, 0.379, 9.675], [10.353, 4.44, 13.109], [10.387, 0.167, 5.597], [2.803, 8.039, 5.976], [2.924, 4.26, 6.968], [9.008, 10.241, 11.169], [10.269, 0.291, 7.208], [5.012, 2.753, 21.685], [8.433, 0.983, 22.096], [6.062, 4.511, 23.159], [1.905, 9.772, 18.829], [1.788, 6.258, 24.136], [8.52, 10.038, 15.582], [3.556, 1.238, 17.156], [1.254, 6.232, 20.569], [3.403, 3.338, 16.685], [9.381, 9.739, 17.396], [10.414, 0.199, 14.028], [8.455, 8.046, 22.228], [9.473, 1.009, 23.914], [7.947, 1.144, 18.293], [0.394, 4.462, 20.915], [6.061, 1.011, 23.166], [8.259, 2.759, 24.26], [3.117, 8.009, 24.097], [6.95, 6.264, 22.541], [5.775, 8.982, 12.635], [1.167, 6.197, 14.851], [1.788, 9.755, 24.139], [4.15, 7.984, 22.238], [6.951, 2.76, 22.541], [1.561, 2.913, 20.2], [8.257, 6.253, 24.256], [7.552, 6.298, 20.606], [0.091, 0.671, 17.232], [7.952, 8.193, 18.426], [4.547, 7.892, 20.09], [9.475, 4.509, 23.901], [9.921, 2.916, 19.241], [6.784, 2.901, 18.152], [3.113, 1.007, 24.087], [0.036, 2.751, 23.197], [4.585, 2.847, 14.953], [6.951, 9.761, 22.544], [8.449, 4.456, 22.168], [2.492, 6.45, 22.221], [8.256, 9.755, 24.266], [0.035, 6.257, 23.2], [0.035, 9.755, 23.209], [6.06, 8.011, 23.168], [0.748, 4.504, 24.973], [4.033, 4.44, 22.265], [4.034, 1.043, 22.236], [5.962, 8.907, 19.116], [8.89, 4.58, 20.15], [1.293, 6.414, 16.907], [4.984, 6.158, 21.779], [9.473, 8.009, 23.909], [8.912, 7.978, 20.245], [3.115, 4.511, 24.085], [3.134, 5.345, 16.884], [0.411, 1.282, 20.857], [2.491, 9.699, 22.2], [7.264, 9.452, 20.558], [10.464, 5.074, 17.139], [3.849, 8.897, 13.192], [4.959, 9.804, 21.84], [0.748, 1.009, 24.983], [8.948, 1.292, 20.037], [6.375, 9.66, 17.004], [1.895, 2.957, 15.448], [0.453, 8.074, 20.948], [1.787, 2.756, 24.134], [0.746, 8.004, 24.981], [9.712, 9.856, 19.59], [1.17, 9.969, 20.628], [2.978, 4.616, 20.427], [2.079, 6.68, 18.838], [2.518, 2.747, 22.236], [4.931, 3.652, 18.229], [2.767, 2.631, 13.312], [6.835, 3.113, 16.195], [3.538, 0.129, 18.51], [1.976, 3.045, 18.252], [9.347, 6.584, 12.217], [8.639, 0.819, 14.305], [7.494, 2.831, 20.403], [6.896, 3.472, 10.57], [4.084, 9.083, 17.762], [8.871, 5.734, 15.028], [2.992, 4.564, 12.548], [8.473, 0.734, 12.396], [1.912, 9.14, 13.454], [10.316, 7.918, 17.055], [7.826, 4.575, 18.346], [8.526, 6.353, 17.158], [0.165, 2.775, 16.842], [6.774, 3.398, 13.416], [7.097, 7.484, 15.496], [9.196, 2.304, 15.029], [2.968, 1.044, 20.262], [5.714, 8.214, 16.256], [10.117, 6.142, 13.889], [9.831, 6.296, 19.49], [4.141, 5.804, 18.876]]}, "structure_after_r2SCAN": {"cell_angstrom": [10.5, 10.5, 30.0], "elements": "O O Si O Si Si Si O O O O Si O O O O O O O Si O Si O Si O Si Si O O Si O Si O O O O O Si O O Si O Si Si O O Si O O O O Si Si O O O Si O Si O O O O O O O O Si O Si Si O O O O O Hf O O Hf Hf Hf O O Hf O O O O O Hf O O Hf Hf Hf Hf O O O O O Hf O Hf O O O Hf O O O O O O O Hf Hf Hf Hf Hf O Hf Hf O O O O O O Hf O O Hf O O O Hf O O Hf O O O O Ho O W O O W O O O O O O O O O Ho Ho O O O O W W O Ho", "tags": "10101110010010010110101010010010010000111011101000000100111001110110001011212111111121122221121212111121122121122222111111212111111121111221111111111111111111111111111111", "positions_angstrom": [[3.598, 1.288, 9.84], [4.858, 1.587, 7.486], [4.902, 6.77, 9.355], [4.294, 5.002, 6.564], [0.234, 3.646, 11.498], [6.065, 3.594, 11.932], [6.296, 9.069, 11.131], [9.667, 4.363, 5.969], [8.791, 8.791, 8.112], [1.231, 2.455, 11.75], [9.619, 6.216, 7.632], [8.195, 3.984, 6.59], [3.983, 5.76, 10.211], [8.882, 0.385, 5.017], [7.023, 5.058, 6.233], [0.547, 5.05, 10.683], [2.601, 3.229, 5.753], [5.769, 0.052, 10.629], [9.413, 3.127, 10.67], [2.325, 1.642, 5.854], [4.36, 8.2, 15.002], [7.65, 1.052, 5.863], [5.161, 0.078, 19.141], [9.894, 7.629, 8.368], [5.596, 6.817, 17.605], [5.708, 5.776, 6.821], [1.197, 8.036, 6.093], [10.191, 7.925, 13.975], [0.794, 8.129, 7.69], [0.125, 5.529, 6.538], [5.666, 7.89, 10.227], [8.999, 10.402, 8.118], [2.305, 1.253, 7.457], [3.689, 0.312, 12.338], [0.942, 1.291, 5.111], [7.701, 0.554, 7.415], [5.988, 5.991, 8.409], [3.509, 1.893, 8.363], [4.887, 2.437, 11.804], [7.898, 9.025, 10.988], [3.937, 5.58, 11.835], [0.524, 9.231, 5.24], [4.531, 0.966, 11.117], [6.19, 2.523, 14.684], [3.635, 7.065, 12.39], [8.339, 3.732, 8.186], [0.388, 9.222, 13.27], [3.242, 3.494, 8.373], [4.696, 9.592, 6.929], [5.389, 7.23, 6.16], [7.774, 2.646, 5.81], [4.857, 0.524, 6.228], [4.173, 8.086, 6.837], [8.457, 5.486, 10.066], [3.883, 7.493, 8.331], [3.593, 0.827, 5.244], [8.264, 3.902, 9.805], [6.734, 1.0, 14.42], [9.807, 6.108, 10.688], [1.544, 5.079, 7.198], [6.196, 0.616, 5.33], [10.397, 9.478, 11.736], [5.478, 5.074, 12.126], [10.2, 7.446, 9.919], [0.556, 6.672, 5.472], [9.223, 0.338, 9.684], [10.45, 4.318, 13.033], [10.387, 0.167, 5.597], [2.803, 8.039, 5.976], [2.924, 4.26, 6.968], [9.044, 10.152, 11.15], [10.269, 0.291, 7.208], [4.964, 2.521, 21.563], [8.382, 0.751, 21.969], [6.012, 4.28, 23.036], [1.861, 9.531, 18.716], [1.737, 6.027, 24.012], [8.47, 9.859, 15.49], [3.515, 0.998, 17.009], [1.212, 6.004, 20.456], [3.392, 3.121, 16.592], [9.356, 9.512, 17.276], [10.405, 0.072, 14.04], [8.407, 7.825, 22.109], [9.422, 0.778, 23.79], [7.871, 0.93, 18.205], [0.354, 4.232, 20.821], [6.01, 0.78, 23.043], [8.208, 2.528, 24.137], [3.066, 7.778, 23.974], [6.9, 6.033, 22.417], [5.806, 8.928, 12.645], [1.258, 6.036, 14.792], [1.737, 9.524, 24.016], [4.111, 7.754, 22.119], [6.9, 2.529, 22.418], [1.519, 2.68, 20.083], [8.206, 6.022, 24.133], [7.514, 6.074, 20.494], [0.016, 0.489, 17.204], [7.949, 7.955, 18.304], [4.516, 7.67, 19.982], [9.424, 4.279, 23.777], [9.901, 2.702, 19.121], [6.755, 2.708, 18.061], [3.062, 0.776, 23.963], [-0.015, 2.52, 23.074], [4.571, 2.694, 14.862], [6.9, 9.53, 22.421], [8.396, 4.235, 22.056], [2.448, 6.21, 22.106], [8.205, 9.524, 24.143], [-0.016, 6.026, 23.077], [-0.016, 9.524, 23.086], [6.009, 7.78, 23.044], [0.697, 4.273, 24.85], [3.983, 4.21, 22.146], [3.975, 0.81, 22.107], [5.924, 8.672, 18.986], [8.866, 4.357, 20.04], [1.327, 6.219, 16.828], [4.94, 5.924, 21.655], [9.422, 7.778, 23.786], [8.882, 7.756, 20.128], [3.064, 4.28, 23.962], [3.143, 5.122, 16.828], [0.366, 1.06, 20.759], [2.439, 9.479, 22.084], [7.208, 9.202, 20.436], [10.512, 4.868, 17.069], [3.864, 8.81, 13.137], [4.91, 9.573, 21.741], [0.696, 0.778, 24.859], [8.92, 1.075, 19.907], [6.344, 9.397, 16.904], [1.884, 2.783, 15.351], [0.414, 7.846, 20.843], [1.736, 2.525, 24.01], [0.696, 7.773, 24.858], [9.668, 9.634, 19.498], [1.12, 9.747, 20.506], [2.936, 4.378, 20.314], [2.084, 6.469, 18.767], [2.469, 2.514, 22.118], [4.904, 3.441, 18.158], [2.759, 2.544, 13.212], [6.799, 2.961, 16.122], [3.491, -0.117, 18.367], [1.957, 2.811, 18.148], [9.428, 6.491, 12.196], [8.628, 0.697, 14.264], [7.465, 2.62, 20.294], [6.892, 3.435, 10.55], [4.033, 8.848, 17.624], [8.954, 5.536, 14.96], [2.985, 4.498, 12.506], [8.513, 0.66, 12.367], [1.947, 9.098, 13.473], [10.318, 7.699, 16.977], [7.832, 4.365, 18.238], [8.591, 6.119, 17.069], [0.179, 2.581, 16.745], [6.779, 3.307, 13.375], [7.124, 7.198, 15.422], [9.18, 2.181, 15.001], [2.916, 0.803, 20.141], [5.727, 7.931, 16.145], [10.198, 5.999, 13.836], [9.8, 6.07, 19.381], [4.115, 5.566, 18.784]]}, "notes_on_the_results": {"known_limit": "Where our DFT code holds a lanthanide's 4f shell in the core, it uses pslibrary's PAW files with an added f projector. That projector was set by agreement with VASP, so a repeat in VASP isn't wholly independent. "}, "run_times": ["melt and quench of 2 cells with the learned potential PET-MAD, 64 runs (170 atoms): 2,266 to 6,085 s each on 4 vCPUs (AMD EPYC, Intel Xeon).", "r²SCAN relaxation in our DFT code, 127 runs (170 atoms): 151 to 2,371 s each on 16 vCPUs (AMD EPYC, Intel Xeon).", "HSE06 single point in our DFT code, 4 runs (170 atoms): 523 to 592 s each on 16 vCPUs (AMD EPYC)."]}